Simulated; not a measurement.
{"material": "amorphous Ti₆₂Pb₃₈ oxide", "nominal_atomic_percent": {"O": 61.83, "Pb": 14.5, "Ti": 23.66}, "how_its_cells_were_made": "The learned potential PET-MAD-S 1.6 cooled 6 melts of about 101 atoms (starting temperature 3200 to 3700 K) at 70 to 81 K/ps, with its pressure corrected to DFT's, to 45% of their starting temperature, and then to 300 K in a few ps. VASP, in r²SCAN+rVV10 without spin, then relaxed each glass's atoms and volume at 0 K. Springs kept the hot anions from pairing. So fast a quench leaves more disorder than a real glass has, and the composition may really crystallise or unmix.", "cell": "Number 3 of 6. One cell's values scatter about the glass's.", "atoms_in_the_cell": {"O": 63, "Pb": 15, "Ti": 24}, "structure": {"method": "A learned potential's quench, last relaxed in r²SCAN+rVV10 by our DFT code.", "cubic_cell_side_angstrom": 11.337, "positions_angstrom": {"O": [[8.18, 1.88, 6.87], [9.58, 11.13, 5.23], [6.24, 3.79, 5.97], [6.23, 8.91, 9.2], [2.2, 6.44, 11.14], [6.21, 7.3, 1.48], [5.26, 4.72, 2.86], [4.18, 4.25, 0.23], [1.56, 4.26, 1.54], [10.6, 1.13, 3.37], [10.32, 7.38, 11.21], [1.24, 0.84, 9.0], [3.5, 10.65, 5.87], [0.68, 7.36, 2.01], [3.89, 5.72, 5.84], [4.8, 1.4, 4.15], [5.82, 0.29, 0.22], [6.82, 0.26, 9.07], [5.26, 10.14, 3.13], [1.4, 1.53, 0.31], [7.54, 6.58, 9.97], [10.38, 9.89, 1.11], [1.15, 5.02, 6.33], [4.66, 4.59, 8.65], [0.6, 10.4, 5.91], [4.95, 6.45, 10.69], [7.97, 0.13, 2.32], [7.53, 4.12, 8.46], [10.7, 6.44, 4.8], [10.89, 8.87, 3.62], [10.02, 4.46, 2.7], [2.13, 3.93, 10.11], [3.66, 2.26, 1.73], [7.03, 0.17, 4.65], [6.96, 4.82, 0.79], [3.33, 3.81, 4.1], [9.0, 7.12, 2.52], [3.74, 1.84, 10.56], [8.24, 2.49, 4.06], [2.29, 8.87, 4.22], [2.04, 6.05, 3.74], [3.73, 6.43, 1.99], [6.51, 2.87, 10.57], [7.53, 5.7, 4.03], [10.41, 6.6, 7.97], [1.17, 7.64, 6.03], [10.01, 10.76, 8.33], [2.14, 10.29, 11.26], [1.76, 1.23, 4.47], [9.24, 4.58, 5.69], [4.98, 9.17, 11.26], [1.49, 9.62, 8.03], [3.51, 2.0, 6.76], [10.7, 3.96, 7.98], [7.85, 9.01, 0.03], [3.48, 8.11, 6.96], [5.22, 7.2, 4.05], [7.58, 8.59, 4.26], [2.49, 6.13, 8.54], [6.15, 2.16, 2.1], [3.92, 10.88, 9.28], [9.2, 4.24, 10.65], [0.02, 1.41, 6.69]], "Pb": [[2.95, 8.59, 9.56], [5.65, 2.44, 8.2], [0.89, 11.05, 1.86], [8.52, 3.2, 1.52], [9.18, 8.16, 9.38], [7.91, 10.97, 7.21], [9.32, 2.47, 8.86], [1.02, 3.83, 3.92], [5.99, 5.71, 7.1], [8.6, 11.07, 0.16], [5.49, 9.17, 5.3], [11.28, 5.48, 10.03], [1.68, 3.04, 7.83], [3.84, 8.96, 1.84], [9.61, 8.74, 5.42]], "Ti": [[4.61, 2.95, 3.09], [9.37, 5.66, 3.79], [5.34, 2.02, 0.32], [10.31, 8.1, 1.54], [0.94, 7.7, 4.06], [8.83, 0.74, 3.85], [3.96, 5.72, 3.92], [0.08, 0.6, 5.08], [2.48, 0.42, 10.28], [7.02, 7.24, 3.23], [2.46, 6.41, 6.76], [1.97, 6.08, 1.52], [6.18, 0.34, 3.12], [3.39, 1.03, 5.33], [6.4, 7.98, 10.85], [2.45, 3.02, 0.36], [2.24, 9.26, 6.25], [7.92, 3.25, 5.7], [10.68, 5.34, 6.74], [5.59, 10.54, 9.92], [0.31, 11.08, 7.79], [5.33, 5.59, 1.04], [3.6, 5.25, 9.95], [7.54, 4.72, 10.21]]}}, "density": {"method": "The volume that VASP's r²SCAN+rVV10 gave after the learned potential's quench.", "known_error": "It was 4% from the measured density (root mean square) in 45 oxide glasses and dense films.", "g_per_cm3": 6.0}, "thermal_conductivity": {"method": "Calculated by the harmonic theory of Allen and Feldman, in r²SCAN+rVV10 without spin, by our plane-wave PAW DFT code. That relaxed the cell's atoms again at its volume, to 0.003 eV/Å, and found its force constants by perturbation theory, at 500 eV and Γ. They were interpolated to 4×4×4 wavevectors, with the long-ranged forces of the Born charges. A mode's diffusivity sums its couplings to the others by the heat flux, and we gave that sum's delta function a Gaussian's standard deviation of 1 meV, which is four spacings of the lower half of the modes. The modes have Bose–Einstein statistics, and the structure is frozen at every temperature. Anharmonicity, the long free paths of sound waves, any electrons' heat and a film's interfaces are left out.", "known_error": "It usually reads low, and it failed its check on films. For about 55 bulk oxide glasses at room temperature, it gave a median 0.8 of the measured value, and 0.65 to 1.1 for eight in ten. About a quarter of those were measured as diffusivities, which we multiplied by our own heat capacities. For 19 oxide and nitride films the median was 0.8 too, but that range was 0.5 to 1.6, and it predicted the changes between one laboratory's films no better than assuming none. In–Zn and In–Ga–Zn oxides read 0.45 to 0.75, and no oxide of Hf or Zr could be checked. Other temperatures are nearly unchecked, and the cold values can be much lower still, as Si₃N₄'s was at 100 K.", "at_300_k_w_per_m_k": 0.678, "along_x_y_and_z_at_300_k_w_per_m_k": [0.681, 0.7, 0.654], "by_temperature_w_per_m_k": {"100 K": 0.327, "150 K": 0.461, "200 K": 0.558, "250 K": 0.628, "300 K": 0.678, "400 K": 0.741, "500 K": 0.776, "600 K": 0.797}}, "dielectric_response": {"method": "Perturbation theory in r²SCAN+rVV10 by our DFT code, on a shifted 2×2×2 mesh, with the ions' part from the harmonic modes at Γ. One soft mode can dominate that part in a cell.", "known_error": "These weren't themselves checked against measurements. In 356 oxide cells both constants were a median 2% above those of a method in VASP, whose static constant erred by about 25% against measured oxides. That one was 1.6 to 1.8 times too high for five of nine films with much La or Zr, and only 0.4 to 0.6 of the four highest measured constants, those of Nb₂O₅, SrTa₂O₆, LaLuO₃ and a bismuth borate.", "electronic_dielectric_constant": 5.18, "static_dielectric_constant": 28.2, "mean_born_charges_e": {"O": -2.62, "Pb": 3.36, "Ti": 4.77}}, "run_times": ["r²SCAN+rVV10 relaxation, perturbation theory with a field and Allen–Feldman sums in our DFT code (102 atoms): 560 s on 16 vCPUs (AMD EPYC)."]}